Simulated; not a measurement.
{"material": "amorphous MgAl₂O₄", "defect": "holes trapped by the film itself, singly and as a closed-shell pair", "method": "These results are calculated by density functional theory, in the hybrid HSE06 unless a key names another functional. The film is modelled by 6 periodic cells, with no surface, which were chosen from 8 for a low energy and a wide gap. First the learned potential PET-MAD-S 1.6 quenched them from the melt at about 60 K/ps, with springs to keep hot anions from pairing. r²SCAN then aged each by keeping whichever of over 100 local disturbances lowered it, and r²SCAN+rVV10 relaxed it to zero stress. Plain r²SCAN then relaxed its atoms once more. Each site is one cell, with the deepest trap that was found in it at each charge. A pair can lie elsewhere than a single carrier, or switch several bonds, so U needn't be one trap's. Our plane-wave PAW DFT code relaxed each charge at fixed volume and spin, first in r²SCAN (500 eV) from distorted starts and from the neighbouring charges' structures, and then in HSE06 (450 eV) from the best of those, at the k-point (¼, ¼, ¼), with Γ too for the band edges. Spin–orbit coupling and zero-point motion are left out. Charged cells have Kumagai and Oba's correction, and vertical levels that of Gake et al., both in our own code, with the film's dielectric constants from perturbation theory in r²SCAN, at Γ in one to three of its cells.", "known_error": "In our tests, mostly on vacancies, H and main-group guests in oxides and nitrides, a site's thermodynamic level in HSE06 moved by 0.05 eV in VASP at the same structures (root mean square), by 0.2 in a cell four times as large, and by 0.2 with 60% more starts, which moved a mean of six sites by 0.1. Most hardly moved, and a few by 1 eV or more. Those starts moved HSE06's vertical levels by 0.4 eV, and formation energies in both HSE06 and r²SCAN by 0.2, apart from two sites in Si₃N₄. Where we compared them, HSE06's gaps of such cells lay from about 1.5 eV under measured ones (SiO₂ and AlN) to about 1 over (Nb₂O₅), so whether a level near an edge is in a real film's gap isn't settled.", "check_against_measurements": "In HSE06, eleven vertical levels in amorphous oxides were 0.9 eV from measured absorption, photoemission and detrapping energies (root mean square), which misses our bar of 0.6, though an absorption also has the attraction that these leave out. The error in a change was 1.2 eV, against 2.1 for predicting none. HSE06's thermodynamic levels in two silicate glasses failed against redox potentials in melts: under 80% of pairs were in order, and changes were worse than predicting none. A melt compensates each charge and these cells don't, and the errors follow the defect's charge, by about 1 eV for each unit.", "definitions": "A level is the Fermi level at which two relaxed charges are equal in energy, whatever barrier lies between them. A vertical level keeps the atoms of its first charge, and has no attraction between electron and hole. Each method's edges are its own highest filled and lowest empty levels of the same cell with nothing added. They can be tail states, and they and the film's own traps can lie on the miscoordinated atoms that a fast quench leaves. U is the level at which a charge gains an electron less that at which it loses one. A carrier counts as spread if under about half of it lies in a sphere of 15 atoms' volume. So small a cell can't hold a shallow, hydrogen-like state. A state with no unpaired electron is spin-restricted. Each method has its own state of each charge, which is the lowest that it found, except that one with a spread carrier has to be 0.7 eV lower to count. Charges that weren't tried can be lower, as the film itself can trap further carriers. A bond is any contact within 0.45 Å of the covalent radii's sum that no third atom bridges at over 80°. An atom's spin or share is that in its Voronoi cell.", "charges_tried": ["+2", "+1", "0"], "site": "2 of 6", "the_host_cells_atoms_by_number_of_bonds_in_r2scan": {"Al": {"4": 19, "5": 10, "6": 1}, "Mg": {"4": 4, "5": 9, "6": 2}, "O": {"3": 37, "4": 21, "5": 2}}, "structure_before_relaxing_made_from_the_r2scan_host": {"lattice_angstrom": [[10.56, -0.087, -0.079], [-0.087, 10.398, -0.064], [-0.079, -0.064, 10.537]], "positions_angstrom": {"Al1": [5.94, 4.64, 3.95], "Al2": [5.95, 8.76, 10.22], "Al3": [5.32, 10.09, 2.38], "Al4": [1.57, 4.06, 5.1], "Al5": [8.89, 0.0, 6.68], "Al6": [9.71, 3.0, 6.85], "Al7": [7.87, 10.24, 4.1], "Al8": [3.29, 1.62, 6.0], "Al9": [7.21, 6.09, 9.44], "Al10": [3.18, 3.06, 10.16], "Al11": [3.85, 9.22, 8.39], "Al12": [7.29, 5.31, 6.71], "Al13": [7.19, 7.39, 4.43], "Al14": [5.62, 9.8, 5.71], "Al15": [7.66, 0.69, 9.35], "Al16": [1.58, 4.3, 8.34], "Al17": [3.23, 5.03, 2.87], "Al18": [1.91, 7.24, 1.39], "Al19": [8.94, 4.17, 0.92], "Al20": [9.5, 0.74, 1.58], "Al21": [7.02, 2.3, 2.41], "Al22": [2.99, 9.63, 4.07], "Al23": [2.11, 7.1, 7.51], "Al24": [0.29, 9.25, 0.01], "Al25": [0.28, 5.65, 2.69], "Al26": [8.62, 8.23, 8.34], "Al27": [1.85, 6.88, 4.58], "Al28": [1.07, 2.92, 1.7], "Al29": [1.96, 0.83, 8.61], "Al30": [5.17, 1.2, 8.77], "Mg31": [10.23, 6.02, 9.62], "Mg32": [6.69, 2.31, 6.57], "Mg33": [3.83, 2.1, 2.9], "Mg34": [4.25, 4.38, 7.03], "Mg35": [10.3, 2.08, 9.4], "Mg36": [4.41, 6.1, 9.24], "Mg37": [8.94, 4.28, 4.41], "Mg38": [4.57, 6.79, 5.51], "Mg39": [6.35, 3.65, 9.91], "Mg40": [0.56, 1.37, 4.51], "Mg41": [9.75, 6.82, 6.17], "Mg42": [5.39, 6.77, 1.65], "Mg43": [0.98, 9.42, 6.35], "Mg44": [2.75, 0.15, 0.73], "Mg45": [10.33, 8.89, 3.32], "O46": [0.87, 0.31, 9.89], "O47": [1.13, 6.06, 8.43], "O48": [6.85, 2.01, 8.51], "O49": [5.71, 8.7, 1.39], "O50": [0.41, 5.51, 4.59], "O51": [5.92, 5.77, 0.06], "O52": [4.77, 2.57, 9.85], "O53": [8.52, 5.19, 10.15], "O54": [1.61, 4.31, 2.65], "O55": [6.11, 6.34, 3.42], "O56": [0.61, 6.15, 0.96], "O57": [1.29, 9.89, 4.38], "O58": [5.68, 4.97, 5.69], "O59": [5.03, 10.1, 7.43], "O60": [9.62, 1.39, 7.53], "O61": [6.12, 9.73, 3.87], "O62": [10.45, 3.32, 0.46], "O63": [2.68, 2.33, 1.16], "O64": [8.12, 0.9, 2.69], "O65": [4.63, 2.36, 6.94], "O66": [4.52, 8.06, 9.48], "O67": [2.53, 2.45, 4.56], "O68": [10.39, 3.8, 8.21], "O69": [9.96, 8.0, 9.45], "O70": [9.0, 1.08, -0.07], "O71": [9.61, 8.75, 6.77], "O72": [0.25, 1.66, 2.55], "O73": [1.13, 7.42, 6.07], "O74": [-0.03, 3.13, 5.34], "O75": [9.53, 0.26, 4.97], "O76": [7.96, 9.85, 8.13], "O77": [8.36, 6.48, 7.75], "O78": [3.07, 4.66, 9.46], "O79": [8.13, 3.71, 6.42], "O80": [8.14, 6.05, 5.21], "O81": [3.52, 0.34, 9.36], "O82": [7.22, 0.48, 5.85], "O83": [3.3, 7.98, 4.54], "O84": [6.11, 8.03, 5.73], "O85": [5.53, 1.43, 2.25], "O86": [2.94, 5.44, 4.57], "O87": [2.28, 4.03, 6.73], "O88": [1.94, 0.85, 6.87], "O89": [2.26, 8.82, 7.86], "O90": [4.11, 0.25, 5.17], "O91": [1.86, 2.53, 9.07], "O92": [3.5, 10.23, 2.47], "O93": [10.05, 9.51, 1.48], "O94": [7.49, 3.19, 0.99], "O95": [1.05, 7.36, 3.04], "O96": [9.29, 4.79, 2.52], "O97": [6.24, 5.06, 8.22], "O98": [1.91, 8.72, 0.55], "O99": [3.41, 6.4, 1.8], "O100": [7.15, 3.38, 3.81], "O101": [6.13, 0.09, 10.0], "O102": [7.28, 7.84, 9.6], "O103": [3.73, 6.42, 7.29], "O104": [4.6, 3.99, 2.98], "O105": [8.44, 8.5, 3.86]}}, "gap_in_hse06_ev": 5.35, "gap_in_r2scan_ev": 4.29, "levels": [{"charges": "+2/+1", "above_valence_edge_in_hse06_ev": 0.46, "below_conduction_edge_in_hse06_ev": 4.89, "above_valence_edge_in_r2scan_ev": -0.84}, {"charges": "+1/0", "above_valence_edge_in_hse06_ev": 0.45, "below_conduction_edge_in_hse06_ev": 4.9, "above_valence_edge_in_r2scan_ev": -0.15}, {"charges": "+2/0", "above_valence_edge_in_hse06_ev": 0.46, "below_conduction_edge_in_hse06_ev": 4.89, "above_valence_edge_in_r2scan_ev": -0.49}], "vertical_levels": [{"from_charge": "+2", "to_charge": "+1", "above_valence_edge_in_hse06_ev": 5.32, "below_conduction_edge_in_hse06_ev": 0.03}, {"from_charge": "+1", "to_charge": "0", "above_valence_edge_in_hse06_ev": 1.98, "below_conduction_edge_in_hse06_ev": 3.37}], "u_by_charge_in_hse06_ev": {"+1": -0.01}, "states_in_hse06": [{"charge": "+2", "unpaired_electrons": 0, "carriers": "bound", "lowest_of_the_charges_tried_at_fermi_levels": "below 0.46 eV", "correction_included_in_hse06_ev": 0.77, "new_bonds_between_anions": ["O51–O97 at 1.47 Å"], "trapped_pairs": [{"what": "two holes, in a new bond", "mainly_on": [{"atom": "O51", "bonds": "O at 1.47, Al at 1.80, Mg at 2.02, Mg at 2.09 Å"}, {"atom": "O97", "bonds": "O at 1.47, Al at 2.03, Mg at 2.20, Mg at 2.21 Å"}]}], "other_minima": [{"uncorrected_energy_over_this_in_hse06_ev": 1.64, "unpaired_electrons": 0, "carriers": "some spread over the cell"}], "unpaired_electrons_tried_in_either_method": [0], "starts": {"HSE06": 2, "r²SCAN": 16}, "largest_force_ev_per_angstrom": 0.02, "relaxed_positions_of_atoms_that_moved_over_0.15_angstrom": {"Al3": [5.32, 10.29, 2.39], "Al9": [7.5, 6.27, 9.5], "Mg31": [10.37, 5.98, 9.66], "Mg36": [4.11, 6.18, 9.27], "Mg39": [6.46, 3.36, 9.84], "Mg41": [9.95, 6.82, 5.91], "Mg42": [4.77, 7.52, 2.63], "O49": [5.53, 8.83, 1.48], "O51": [6.03, 5.42, -1.07], "O55": [6.06, 6.42, 3.54], "O73": [1.3, 7.54, 5.95], "O77": [8.09, 6.51, 7.83], "O83": [3.47, 7.99, 4.21], "O85": [5.54, 1.59, 2.25], "O92": [3.49, 10.38, 2.48], "O97": [6.05, 4.72, 8.14], "O102": [7.34, 7.91, 9.89]}}, {"charge": "+1", "unpaired_electrons": 1, "carriers": "bound", "correction_included_in_hse06_ev": 0.24, "atoms_with_most_spin": [{"atom": "O75", "spin": 0.82, "bonds": "Al at 1.93, Al at 1.94, Mg at 2.06 Å"}], "other_minima": [{"uncorrected_energy_over_this_in_hse06_ev": 0.15, "unpaired_electrons": 1}, {"uncorrected_energy_over_this_in_hse06_ev": 0.21, "unpaired_electrons": 1}, {"uncorrected_energy_over_this_in_hse06_ev": 0.39, "unpaired_electrons": 1}], "unpaired_electrons_tried_in_either_method": [1], "starts": {"HSE06": 7, "r²SCAN": 10}, "largest_force_ev_per_angstrom": 0.036, "relaxed_positions_of_atoms_that_moved_over_0.15_angstrom": {"Mg45": [10.35, 8.79, 3.19]}}, {"charge": "0", "unpaired_electrons": 0, "lowest_of_the_charges_tried_at_fermi_levels": "above 0.46 eV", "unpaired_electrons_tried_in_either_method": [0], "starts": {"HSE06": 2, "r²SCAN": 3}, "largest_force_ev_per_angstrom": 0.023}]}